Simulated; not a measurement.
{"title": "First ligand exchange, on hydroxylated β-Ga₂O₃(010), with 5.8 terminal OH and 5.8 bridging OH per nm²: ZnCl₂ binds at O–H and loses Cl as HCl", "sort": "first ligand exchange", "process": "Steps of this sort occur in a precursor's half-cycle of atomic layer deposition. These molecules and this surface are one of many combinations that were calculated for comparison, and need not be a working process.", "equation": "O–H* + ZnCl₂ → O–ZnCl* + HCl", "notation": "A star marks what is bound to the surface.", "surface": "hydroxylated β-Ga₂O₃(010), with 5.8 terminal OH and 5.8 bridging OH per nm²", "molecules": ["ZnCl₂, zinc dichloride", "HCl, hydrogen chloride"], "series": [{"series": "on several surfaces: ZnCl₂ binds at X–H and loses Cl as HCl", "what_changes": "the surface", "here": "hydroxylated β-Ga₂O₃(010), with 5.8 terminal OH and 5.8 bridging OH per nm²"}, {"series": "on hydroxylated β-Ga₂O₃(010), with 5.8 terminal OH and 5.8 bridging OH per nm²: ZnL₂ binds at O–H and loses L as HL", "what_changes": "the ligand L", "here": "Cl"}], "method": {"slab": "The slab was cut from the bulk crystal, with 6 planes, of which the lowest 2 are held. Water was split on it, at places that were sought with the learned potential PET-MAD and ranked in r²SCAN+rVV10. Its back has the same ending, which is held too. The cell has r²SCAN+rVV10's own lattice constants. For this record DFT relaxed all but the 64 held atoms of the slab's 168 (Ga₄₈H₃₂O₈₈), in a periodic cell of 11.59 by 12.21 Å at 104° (1.37 nm²) that is 27.5 Å high.", "dft": "Plane-wave PAW DFT in our DFT code, with a cutoff of 540 eV (around which the plane waves fade out), the Γ point alone, Gaussian smearing of 0.01 eV and a dipole correction. Each gas is one molecule in a box, at the same cutoff. Structures were converged on r²SCAN+rVV10's own forces, to 0.03 eV/Å unless a doubt says otherwise, by our optimiser, in which a learned potential only chooses the next point. Each energy is then a single point with a search for lower electronic states, magnetic ones included. The values in HSE06-D3(BJ), rev-vdW-DF2, RPBE and ωB97M-V are such single points on r²SCAN+rVV10's structures, and not those methods' own minima or saddles. RPBE has no dispersion term, so can put a state that dispersion binds, as it does a large adsorbed molecule, far too high.", "search": "Paths were searched with the potential PET-MAD (PET-MAD-S 1.6, learned from r²SCAN without spin), with D3(BJ) added. From 32 choices of reacting atoms it relaxed 200 poses with the bonds half made, tried to climb from 32 of them to saddles, and drove the bonds from 20 other starts, and found 19 paths, repeats included. The choices were of these sorts: at an OH bonded to one Ga, with that group's own hydrogen; at an OH bonded to one Ga, with the proton of a neighbour, an OH bonded to one Ga; at an OH bonded to one Ga, with the proton of a neighbour, an OH bonded to two Ga; at an OH bonded to two Ga, with that group's own hydrogen, from a start that also touches an OH bonded to one Ga; at an OH bonded to one Ga, with that group's own hydrogen, from a start that also touches an OH bonded to two Ga. A second learned potential made 181 further searches for saddles and relaxed 200 poses of the adsorbed gas. 5 of the lowest paths were then tried in DFT. The record gives one that runs downhill from the gas if there is one, and otherwise the lowest, preferring those without side reactions. Each saddle has a negative curvature in DFT, and was followed down on both sides. A lower path, or another reaction altogether, may exist. Any barrier between the gas and the path's start wasn't searched for in DFT.", "zero_point_terms": "They are harmonic, from the vibrations of 10 atoms at and around the reacting bonds, with all the others held. Each is for r²SCAN+rVV10's own states, and needn't suit a method whose value is between others.", "warnings": "The optimiser's points go through the program's interface for dynamics, which can warn of a trajectory's energy whenever the search jumps to an unrelated structure. A real change of electronic state at a given structure shows against its single point, and is then listed as a doubt."}, "known_errors": ["This sort of step missed our check against measurements. Against 4 measured apparent activation energies, of silanes with silica's OH and of water with Al–CH₃, with zero-point terms added, r²SCAN+rVV10 was off by 0.27 eV on average (31% of their mean size), and too low in 2. On the same structures the error was 0.26 eV (30%) in HSE06-D3(BJ), 0.28 eV (33%) in rev-vdW-DF2, 0.48 eV (56%) in RPBE. Of 5 differences over 0.3 eV between those cases, r²SCAN+rVV10 had the right sign in 3, and was off by 0.45 eV (55%) on average. One reference was measured in supercritical CO₂, and one is our slope through two measured rates. No barrier of a metal precursor, or on a nitride, was checked. As a rough test of energies, one molecule's ligand exchanges in r²SCAN+rVV10 released this share of a whole cycle's measured heat, which includes the film's condensation: 72% for Al₂O₃.", "In 97 random steps of this kind, searched with one potential, a second search with twice the tries found a path more than 0.1 eV lower, or one with no barrier, in 16, where barriers averaged 0.9 eV. Three slower ones hadn't ended, and neither search can find a mechanism that wasn't among its routes.", "On our structures, mostly of non-metals, VASP's single points repeated 133 of r²SCAN+rVV10's barriers to 0.008 eV on average (1% of their mean size), and 159 reaction energies to 0.012 eV (1%). A finer k-mesh moved such values by under 0.01 eV on average (under 1%), and by 0.17 eV at most.", "Energies are electronic ones, extrapolated to no smearing, with no zero-point, thermal or entropy terms and no spin–orbit coupling. They hold for this slab and coverage, and the slab's size wasn't varied for this case."], "doubts": ["Some of these results are doubtful; see the notes after them."], "reacting_bonds": {"site_and_mechanism": "at an OH bonded to two Ga, with that group's own hydrogen, from a start that also touches an OH bonded to one Ga", "bonds_to_form": ["H147–Cl171", "Zn169–O135"], "bonds_to_break": ["O135–H147"], "pairs_that_the_search_drew_together": ["Zn169–O153"], "bonds_free_to_break_or_stay": ["Zn169–Cl171"]}, "outcome": "One saddle was found on the path.", "values": [{"quantity": "barrier, for a later part of the step", "definition": "The energy of the saddle less that of the adsorbed complex. The path itself starts 0.15 eV above the latter, and no barrier between those two was calculated.", "eV": {"r²SCAN+rVV10": 1.29, "HSE06-D3(BJ)": 1.37, "rev-vdW-DF2": 1.26, "RPBE": 1.55, "ωB97M-V": 1.32}, "agreement": "The slab's 4 methods with dispersion span 0.11 eV, or 9% of r²SCAN+rVV10's value.", "zero_point_term_to_add_eV": {"r²SCAN+rVV10": -0.14}}, {"quantity": "saddle's energy from the gas, for a later part of the step", "definition": "The energy of the saddle less that of the reactants apart. It's negative where the saddle lies below the gas's level.", "eV": {"r²SCAN+rVV10": -0.72, "HSE06-D3(BJ)": -0.6, "rev-vdW-DF2": -0.29, "RPBE": 1.0, "ωB97M-V": -0.6}, "agreement": "The slab's 4 methods with dispersion agree on the sign, and span 0.43 eV, or 60% of r²SCAN+rVV10's value. RPBE, without dispersion, has the opposite sign to r²SCAN+rVV10.", "zero_point_term_to_add_eV": {"r²SCAN+rVV10": -0.12}}, {"quantity": "reverse barrier, for a part of the step", "definition": "The energy of the saddle less that of the path's end.", "eV": {"r²SCAN+rVV10": 0.59, "HSE06-D3(BJ)": 0.68, "rev-vdW-DF2": 0.68, "RPBE": 1.15, "ωB97M-V": 0.67}, "agreement": "The slab's 4 methods with dispersion span 0.09 eV, or 15% of r²SCAN+rVV10's value.", "zero_point_term_to_add_eV": {"r²SCAN+rVV10": -0.05}}, {"quantity": "adsorption energy", "definition": "The energy of the adsorbed complex less that of the reactants apart. It's negative where the gas binds, before it reacts. Only places near the reacting sites were searched.", "eV": {"r²SCAN+rVV10": -2.01, "HSE06-D3(BJ)": -1.96, "rev-vdW-DF2": -1.55, "RPBE": -0.55, "ωB97M-V": -1.92}, "agreement": "The slab's 4 methods with dispersion agree on the sign, and span 0.46 eV, or 23% of r²SCAN+rVV10's value. RPBE, without dispersion, has the same sign as r²SCAN+rVV10.", "zero_point_term_to_add_eV": {"r²SCAN+rVV10": 0.03}}, {"quantity": "reaction energy", "definition": "The energy of the products apart less that of the reactants apart. It's negative where the step releases energy. The surface after was relaxed from this path's end, and may not be in its lowest form.", "eV": {"r²SCAN+rVV10": -0.87, "HSE06-D3(BJ)": -0.84, "rev-vdW-DF2": -0.56, "RPBE": -0.01, "ωB97M-V": -0.9}, "agreement": "The slab's 4 methods with dispersion agree on the sign, and span 0.34 eV, or 39% of r²SCAN+rVV10's value.", "zero_point_term_to_add_eV": {"r²SCAN+rVV10": -0.11}}, {"quantity": "reaction energy to the lowest product found", "definition": "The same equation's energy, to the lowest product of a separate search over sites and conformers, which a learned potential proposed and DFT relaxed. No path to that product was calculated. This case's series take this value. Its route or site, before it relaxed: with the Zn set on three O of the face's, in a search over the places beside its anchor. In it O135 is bonded to Ga109, Ga127 and Zn169; Zn169 is bonded to O135, O153, O155 and Cl170.", "eV": {"r²SCAN+rVV10": -0.98, "HSE06-D3(BJ)": -0.95, "rev-vdW-DF2": -0.69, "RPBE": -0.12, "ωB97M-V": -0.97}, "agreement": "The slab's 4 methods with dispersion agree on the sign, and span 0.29 eV, or 30% of r²SCAN+rVV10's value. RPBE, without dispersion, has the same sign as r²SCAN+rVV10."}, {"quantity": "reaction energy before anything leaves", "definition": "The energy of the path's end less that of the reactants apart.", "eV": {"r²SCAN+rVV10": -1.31, "HSE06-D3(BJ)": -1.28, "rev-vdW-DF2": -0.97, "RPBE": -0.15, "ωB97M-V": -1.28}, "agreement": "The slab's 4 methods with dispersion agree on the sign, and span 0.34 eV, or 26% of r²SCAN+rVV10's value. RPBE, without dispersion, has the same sign as r²SCAN+rVV10.", "zero_point_term_to_add_eV": {"r²SCAN+rVV10": -0.07}}, {"quantity": "desorption energy of what leaves", "definition": "The energy of the products apart less that of the path's end. It includes the surface's relaxation afterwards, and no barrier to it was searched for.", "eV": {"r²SCAN+rVV10": 0.44, "HSE06-D3(BJ)": 0.44, "rev-vdW-DF2": 0.42, "RPBE": 0.14, "ωB97M-V": 0.38}, "agreement": "The slab's 4 methods with dispersion agree on the sign, and span 0.06 eV, or 14% of r²SCAN+rVV10's value. RPBE, without dispersion, has the same sign as r²SCAN+rVV10.", "zero_point_term_to_add_eV": {"r²SCAN+rVV10": -0.04}}], "notes": ["No rate is given, since the barrier or the vibrations that were calculated don't support one."], "states": {"about": "All of these are r²SCAN+rVV10's, unless a key names another method. An atom's number is its place in the cell, and a bonded neighbour is any atom within about 1.3 times the sum of the covalent radii, which at a saddle can be a mere contact. Energies count from the surface before the step, with any arriving gas far away. An imaginary wavenumber is from DFT's curvature along a direction that the optimiser's model gave, so its size is a lower limit. Stiff vibrations are the harmonic ones above 1300 cm⁻¹, of the atoms around the reacting bonds alone. A slab's gap and edges are those of the whole thin slab at its k-points, surface states and underside included, so they aren't the material's own. Where a molecule has no bound empty level, its LUMO is a state of its box. The dipole is the whole cell's, and is positive where its positive end is on top.", "in_order": [{"state": "the surface before the step", "is": "a minimum", "lengths_Å": {"O135–H147": 0.99}, "stiff_vibrations_per_cm": [3321, 3847], "bonded_neighbours_Å": {"O135": "H147 0.99, Ga109 1.85, Ga127 1.94", "H147": "O135 0.99", "O153": "H167 0.96, Ga125 1.89"}, "bader_charges_e": {"O135": -1.29, "H147": 0.64, "O153": -1.26}, "gap_eV": {"r²SCAN+rVV10": 3.46, "HSE06-D3(BJ)": 4.69}, "band_edges_from_the_vacuum_eV": {"r²SCAN+rVV10": {"highest_filled": -6.92, "lowest_empty": -3.46}, "HSE06-D3(BJ)": {"highest_filled": -7.78, "lowest_empty": -3.09}}, "dipole_e_Å": -0.04}, {"state": "the arriving gas", "is": "a molecule of ZnCl₂", "lengths_Å": {"Zn169–Cl171": 2.05}, "bonded_neighbours_Å": {"Zn169": "Cl171 2.05, Cl170 2.05", "Cl171": "Zn169 2.05"}, "bader_charges_e": {"Zn169": 1.09, "Cl171": -0.55}, "homo_lumo_gap_eV": {"r²SCAN+rVV10": 5.91, "HSE06-D3(BJ)": 6.79}}, {"state": "the adsorbed complex", "is": "a minimum off the path, the lowest that was found with the gas whole and none of the step's bonds parted, which may lie at another site", "energy_eV": -2.01, "lengths_Å": {"Zn169–Cl171": 2.16, "Zn169–O154": 2.0, "Cl170–Ga125": 2.5}, "stiff_vibrations_per_cm": [3223, 3817], "bonded_neighbours_Å": {"Ga125": "O132 1.90, O153 1.90, O105 1.94, O137 2.03, O113 2.11, Cl170 2.50", "O154": "H168 0.96, Ga126 1.88, Zn169 2.00", "Zn169": "O154 2.00, O156 2.15, Cl171 2.16, Cl170 2.44", "Cl170": "Zn169 2.44, Ga125 2.50", "Cl171": "Zn169 2.16"}, "bader_charges_e": {"Ga125": 1.99, "O154": -1.26, "Zn169": 1.28, "Cl170": -0.67, "Cl171": -0.66, "sum over the atoms from the gas": -0.05}, "gap_eV": {"r²SCAN+rVV10": 2.76, "HSE06-D3(BJ)": 3.75}, "dipole_e_Å": -0.86, "other_bonds_since_the_reactants": "Ga125–Cl170, O154–Zn169 and O156–Zn169 formed"}, {"state": "the path's start", "is": "a minimum", "energy_eV": -1.86, "lengths_Å": {"H147–Cl171": 2.67, "Zn169–O135": 2.05, "O135–H147": 1.01, "Zn169–O153": 2.02, "Zn169–Cl171": 2.69}, "other_bonds_since_the_reactants": "Ga127–Cl171 and O155–Zn169 formed"}, {"state": "the saddle", "is": "a saddle", "energy_eV": -0.72, "lengths_Å": {"H147–Cl171": 1.47, "Zn169–O135": 2.01, "O135–H147": 1.41, "Zn169–O153": 1.97, "Zn169–Cl171": 2.85}, "angles_deg": {"O135–H147–Cl171": 147, "Zn169–Cl171–H147": 50, "H147–O135–Zn169": 79, "Cl171–Zn169–O135": 67}, "imaginary_wavenumber_per_cm": 680, "stiff_vibrations_per_cm": [3796], "bonded_neighbours_Å": {"O135": "Ga109 1.86, Ga127 1.93, Zn169 2.01", "H147": "Cl171 1.47", "O153": "H167 0.96, Ga125 1.90, Zn169 1.97", "Zn169": "O153 1.97, O135 2.01, O155 2.09, Cl170 2.24", "Cl171": "H147 1.47, Ga127 2.81"}, "bader_charges_e": {"O135": -1.29, "H147": 0.48, "O153": -1.24, "Zn169": 1.3, "Cl171": -0.54}, "gap_eV": {"r²SCAN+rVV10": 3.49, "HSE06-D3(BJ)": 4.71}, "dipole_e_Å": -0.26, "other_bonds_since_the_reactants": "Ga127–Cl171 and O155–Zn169 formed"}, {"state": "the path's end", "is": "a minimum", "energy_eV": -1.31, "lengths_Å": {"H147–Cl171": 1.32, "Zn169–O135": 1.92, "O135–H147": 3.78, "Zn169–O153": 1.98, "Zn169–Cl171": 3.77}, "stiff_vibrations_per_cm": [2461, 3819], "bonded_neighbours_Å": {"O135": "Ga109 1.80, Ga127 1.88, Zn169 1.92", "H147": "Cl171 1.32", "O153": "H167 0.96, Ga125 1.90, Zn169 1.98", "Zn169": "O135 1.92, O153 1.98, O155 2.06, Cl170 2.18", "Cl171": "H147 1.32"}, "bader_charges_e": {"O135": -1.32, "H147": 0.36, "O153": -1.25, "Zn169": 1.3, "Cl171": -0.4}, "gap_eV": {"r²SCAN+rVV10": 3.46, "HSE06-D3(BJ)": 4.69}, "dipole_e_Å": -0.3, "other_bonds_since_the_reactants": "O155–Zn169 formed"}, {"state": "the surface after the step", "is": "a minimum", "lengths_Å": {"Zn169–O135": 1.91, "Zn169–O153": 2.0}, "stiff_vibrations_per_cm": [3810], "bonded_neighbours_Å": {"O135": "Ga109 1.79, Ga127 1.87, Zn169 1.91", "O153": "H167 0.96, Ga125 1.90, Zn169 2.00", "Zn169": "O135 1.91, O153 2.00, O155 2.05, Cl170 2.20"}, "bader_charges_e": {"O135": -1.32, "O153": -1.25, "Zn169": 1.3}, "gap_eV": {"r²SCAN+rVV10": 3.46, "HSE06-D3(BJ)": 4.69}, "band_edges_from_the_vacuum_eV": {"r²SCAN+rVV10": {"highest_filled": -7.0, "lowest_empty": -3.54}, "HSE06-D3(BJ)": {"highest_filled": -7.86, "lowest_empty": -3.17}}, "dipole_e_Å": -0.1, "other_bonds_since_the_reactants": "O155–Zn169 formed"}, {"state": "the leaving gas", "is": "a molecule of HCl", "lengths_Å": {"H147–Cl171": 1.28}, "stiff_vibrations_per_cm": [2974], "bonded_neighbours_Å": {"H147": "Cl171 1.28", "Cl171": "H147 1.28"}, "bader_charges_e": {"H147": 0.29, "Cl171": -0.29}, "homo_lumo_gap_eV": {"r²SCAN+rVV10": 7.77, "HSE06-D3(BJ)": 8.29}}]}, "structures": {"about": "Positions in Å of the reacting groups and the atoms that hold them, with the vacuum along +z. The slab is periodic in its plane, so two bonded atoms may be printed a cell apart. The minima and saddles are r²SCAN+rVV10's.", "the path's start": "Ga109 5.84 4.81 14.05; Ga125 3.09 4.01 15.54; Ga127 5.65 7.89 15.68; O135 6.04 5.88 15.58; H147 7.04 5.88 15.76; O153 3.94 4.25 17.23; O155 4.33 7.22 17.04; H167 4.09 3.44 17.71; Zn169 5.46 5.55 17.51; Cl170 7.04 4.04 18.02; Cl171 7.03 7.73 17.67", "the saddle": "Ga109 5.88 4.91 14.17; Ga125 3.05 4.01 15.51; Ga127 5.50 7.85 15.56; O135 6.00 5.99 15.68; H147 6.98 6.49 16.57; O153 3.67 4.24 17.28; O155 4.37 7.30 17.11; H167 3.81 3.42 17.77; Zn169 5.23 5.43 17.45; Cl170 6.76 3.94 18.12; Cl171 7.28 7.40 17.69", "the path's end": "Ga109 5.88 4.89 14.12; Ga125 3.15 4.01 15.52; Ga127 5.57 7.80 15.50; O135 5.89 5.96 15.57; H147 7.50 7.11 18.79; O153 3.99 4.23 17.21; O155 4.68 7.40 17.19; H167 4.05 3.44 17.75; Zn169 5.48 5.52 17.39; Cl170 7.11 4.99 18.74; Cl171 7.50 8.42 18.71"}, "notes_on_the_results": {"doubts": ["At the path's start Zn169–Cl171 parted already. No saddle was located for that, and one may lie higher.", "Another proposed path, which might be lower, came to nothing in DFT. The path has a hump, at which no saddle was found."]}, "run_times": ["search for the step's paths with the learned potential PET-MAD and D3(BJ) (171 atoms): 6,610 s on 16 vCPUs (AMD EPYC).", "first guesses at the step's saddles with the learned potential PET-MAD and D3(BJ) (171 atoms): 593 s on 16 vCPUs (AMD EPYC).", "searches for saddles and their ends with a learned potential, and not DFT, 3 runs (171 atoms): 53 to 326 s each on one shared H100.", "turning groups about their bonds, with no energies: 6 s on 4 vCPUs (AMD EPYC).", "relaxations with a learned potential, and not DFT, 2 runs (169 to 171 atoms): 46 to 53 s each on one shared H100.", "checks of the proposed structures with the learned potential PET-MAD and D3(BJ), 2 runs (171 atoms): 34 to 723 s each on 8 vCPUs (AMD EPYC, Intel Xeon).", "r²SCAN+rVV10 relaxation in our DFT code, with the learned potential PET-MAD choosing the steps, 11 runs (168 to 171 atoms): 39 to 238 s each on 16 vCPUs (AMD EPYC, Intel Xeon).", "r²SCAN+rVV10 single point in our DFT code, with a search for lower electronic states, 14 runs (168 to 171 atoms): 55 to 236 s each on 16 vCPUs (AMD EPYC, Intel Xeon, Intel Xeon Platinum 8488C).", "r²SCAN+rVV10 relaxation of a molecule in our DFT code, with the learned potential PET-MAD choosing the steps, 2 runs (2 to 3 atoms): 29 to 32 s each on 8 vCPUs (AMD EPYC, Intel Xeon).", "r²SCAN+rVV10 single point of a molecule in our DFT code, with a search for lower electronic states, 2 runs (2 to 3 atoms): 30 to 50 s each on 8 vCPUs (AMD EPYC, Intel Xeon).", "r²SCAN+rVV10 search for saddles and their ends in our DFT code, with the learned potential PET-MAD choosing the steps (171 atoms): 9,139 s on 16 vCPUs (Intel Xeon).", "search for the lowest product with the learned potential PET-MAD and D3(BJ) (171 atoms): 926 s on 16 vCPUs (AMD EPYC).", "relaxations with the learned potential PET-MAD and D3(BJ) (169 atoms): 110 s on 16 vCPUs (Intel Xeon).", "rev-vdW-DF2 single point in our DFT code, with a search for lower electronic states, 2 runs (168 to 169 atoms): 58 to 60 s each on 16 vCPUs (AMD EPYC).", "RPBE single point in our DFT code, with a search for lower electronic states, 2 runs (168 to 169 atoms): 49 to 59 s each on 16 vCPUs (Intel Xeon).", "HSE06-D3(BJ) single point in our DFT code, with a search for lower electronic states (169 atoms): 17 s on one H100.", "ωB97M-V single point in our DFT code, with a search for lower electronic states (169 atoms): 34 s on one H100.", "rev-vdW-DF2 single point of a molecule in our DFT code, with a search for lower electronic states, 2 runs (2 to 3 atoms): 25 to 34 s each on 8 vCPUs (Intel Xeon).", "RPBE single point of a molecule in our DFT code, with a search for lower electronic states, 2 runs (2 to 3 atoms): 10 to 22 s each on 8 vCPUs (AMD EPYC, Intel Xeon).", "HSE06-D3(BJ) single point of a molecule in our DFT code, with a search for lower electronic states, 2 runs (2 to 3 atoms): 27 to 38 s each on 8 vCPUs (Intel Xeon).", "ωB97M-V single point of a molecule in our DFT code, with a search for lower electronic states, 2 runs (2 to 3 atoms): 68 to 96 s each on 8 vCPUs (Intel Xeon).", "HSE06-D3(BJ) single point in our DFT code, with a search for lower electronic states (168 atoms): 18 s on one H200.", "ωB97M-V single point in our DFT code, with a search for lower electronic states (168 atoms): 33 s on one H200.", "rev-vdW-DF2 single points on 4 structures in our DFT code, with a search for lower electronic states (171 atoms): 309 s on 16 vCPUs (Intel Xeon).", "RPBE single points on 4 structures in our DFT code, with a search for lower electronic states (171 atoms): 537 s on 16 vCPUs (Intel Xeon).", "HSE06-D3(BJ) single points on 4 structures in our DFT code, with a search for lower electronic states (171 atoms): 67 s on one H100.", "ωB97M-V single points on 4 structures in our DFT code, with a search for lower electronic states (171 atoms): 137 s on one H100.", "r²SCAN+rVV10 force constants by finite differences in our DFT code, 5 runs (168 to 171 atoms): 336 to 1,582 s each on 16 vCPUs (AMD EPYC, Intel Xeon, Intel Xeon 6975P-C).", "r²SCAN+rVV10 force constants by finite differences in our DFT code, 2 runs (2 to 3 atoms): 76 to 77 s each on 8 vCPUs (Intel Xeon)."]}